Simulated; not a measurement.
{"formula": "CaTe", "space_group": "Pm-3m", "property": "infrared spectrum", "method": {"name": "r²SCAN+rVV10, from the harmonic vibrations at Γ and the Born charges, with the response to a field in r²SCAN", "program": "dft", "known_error": "In our tests of r²SCAN on 200 measured infrared and Raman lines of 41 crystals, half of the frequencies were within 1.6% and nine in ten within 7%, soft ones worst, but no intensity was compared with a measurement."}, "notes": ["By symmetry, the optical modes are T1u, seen in infrared spectra alone.", "The lines are at their harmonic, transverse frequencies. Stability away from Γ wasn't calculated. Intensities are areas, averaged over directions and for a mole of the formula as it's written. A relative one has the largest as 100. Only the main shares of the kinetic energy are given.", "The remaining notes are on the crystal's structure and ground state.", "A real form can lie above another if it is made at high pressure or temperature. DFT can also misrank two forms, as r²SCAN puts rutile above anatase, and hcp Co above bcc.", "The ground state's two gaps alone don't show whether spin–orbit coupling has inverted the bands."], "caution": "Some of these results are doubtful; see the notes after them.", "structure": {"cell": {"a": 3.897}, "sites": [["Ca", "1a", 0, 0, 0], ["Te", "1b", 0.5, 0.5, 0.5]], "relaxed_in": "r²SCAN+rVV10", "starting_structure": "a calculated one from the Materials Project"}, "values": {"infrared_active_lines": 1, "strongest_line_cm-1": null}, "ground_state": {"method": "r²SCAN+rVV10", "program": "dft", "energy_above_hull_meV_per_atom": 348, "magnetic_order": "none"}, "notes_on_the_results": {"notes": ["In r²SCAN+rVV10 the least direct gap is only 0.18 eV, under our limit of 0.3 eV, below which the response to a field may not be converged. So the spectrum's numbers are only as calculated, and none but the number of lines counts as a value.", "The Born charges, as means over directions and each element's atoms, are 2.88 for Ca and −2.88 for Te. A flat surface's strongest phonon polariton, at which the permittivity is −1, lies at 182 cm⁻¹.", "The highest longitudinal wave lies at 190 cm⁻¹.", "Spin–orbit coupling may invert the bands, and these values, which leave it out, could then be far off.", "The remaining notes are on the crystal's structure and ground state.", "The crystal lies 348 meV per atom above another structure of this formula, a measured one (COD 9008608) in space group Fm-3m.", "In r²SCAN+rVV10, a gap as narrow as this crystal's is often half the real one, or less."]}, "run_times": {"this_property": ["r²SCAN+rVV10 finite-difference Γ-point phonons with their ground state (2 atoms, 686 k-points): 16 s on 4 vCPUs (Intel Xeon Platinum 8259CL).", "r²SCAN DFPT permittivity and Born charges with their ground state (2 atoms, 686 k-points, further k-points of its own for the field's response): 32 s on 4 vCPUs (Intel Xeon Platinum 8488C).", "Together these used 3.2 vCPU-minutes."]}}